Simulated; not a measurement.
{"series": "Ions by the loss of F from IrMeFₙ, in the gas", "what_changes": "the number of F ligands, n", "about": "These values are gathered from the members' own records, and the series may have further members that aren't given here. A pair of members is compared in the methods that have both. The methods disagree on it if two put it in opposite orders, each by more than any stated margin, and it's otherwise too close to tell if one is within that margin. Signs are counted likewise. A percentage is null where the mean size is within the margin. Agreement between methods doesn't show that they're right.", "quantities": [{"quantity": "the threshold at 0 K of dissociative attachment, with the electron on what is lost, in eV", "methods_and_checks": ["A threshold is the least energy that an electron has to bring for the parts at rest, with no barrier or resonance calculated, and a negative one means that the step gives out energy. Single points in PySCF, in a triple-zeta basis with diffuse functions (quadruple zeta for CCSD(T)), on ωB97X-D3(BJ) structures, with a shared spin–orbit shift and, unless the value is vertical, zero-point energy. A member may never have been made. Each ion has the lowest form that any start reached. Other isomers weren't searched for, and may lie lower. Thresholds of attachment aren't checked against measurements."], "members": [{"member": "e⁻ + IrMeF → IrMe + F⁻", "note": "IrMeF has 1 further Ir–H contact at a bonding distance (1.93 Å). The quartet of IrMeF lies too close to its doublet to be sure of its spin.", "ωB97M-V": 0.74, "PBE0-D3(BJ)": 0.81, "r²SCAN-D4": 0.93, "B2GP-PLYP-D3(BJ)": 0.64, "CCSD(T)": 0.72}, {"member": "e⁻ + IrMeF2 → IrMeF + F⁻", "note": "IrMeF has 1 further Ir–H contact at a bonding distance (1.93 Å). The quartet of IrMeF lies too close to its doublet to be sure of its spin.", "ωB97M-V": 1.18, "PBE0-D3(BJ)": 1.3, "r²SCAN-D4": 1.5, "B2GP-PLYP-D3(BJ)": 1.14, "CCSD(T)": 1.17}, {"member": "e⁻ + IrMeF3 → IrMeF2 + F⁻", "note": "The doublet of IrMeF3 lies too close to its quartet to be sure of its spin.", "ωB97M-V": -0.61, "PBE0-D3(BJ)": -0.45, "r²SCAN-D4": -0.14, "B2GP-PLYP-D3(BJ)": -0.72, "CCSD(T)": -0.7}], "agreement": {"margin": 0.05, "all methods": {"on_each_member's_sign": {"agree": 3, "disagree": 0}, "on_each_pair's_order": {"agree": 3, "disagree": 0}}, "PBE0-D3(BJ) against ωB97M-V": {"on_each_member's_sign": {"agree": 3, "disagree": 0}, "on_each_pair's_order": {"agree": 3, "disagree": 0}, "mean_difference": 0.117, "mean_absolute_difference_as_percent_of_the_mean_size": 13.8, "mean_absolute_difference_in_changes_between_members_as_percent_of_their_mean_size": 5.0}, "r²SCAN-D4 against ωB97M-V": {"on_each_member's_sign": {"agree": 3, "disagree": 0}, "on_each_pair's_order": {"agree": 3, "disagree": 0}, "mean_difference": 0.327, "mean_absolute_difference_as_percent_of_the_mean_size": 38.7, "mean_absolute_difference_in_changes_between_members_as_percent_of_their_mean_size": 15.6}, "B2GP-PLYP-D3(BJ) against ωB97M-V": {"on_each_member's_sign": {"agree": 3, "disagree": 0}, "on_each_pair's_order": {"agree": 3, "disagree": 0}, "mean_difference": -0.0833, "mean_absolute_difference_as_percent_of_the_mean_size": 9.9, "mean_absolute_difference_in_changes_between_members_as_percent_of_their_mean_size": 3.9}, "CCSD(T) against ωB97M-V": {"on_each_member's_sign": {"agree": 3, "disagree": 0}, "on_each_pair's_order": {"agree": 3, "disagree": 0}, "mean_difference": -0.04, "mean_absolute_difference_as_percent_of_the_mean_size": 4.7, "mean_absolute_difference_in_changes_between_members_as_percent_of_their_mean_size": 4.5}}}, {"quantity": "the threshold at 0 K of dissociative ionisation, in eV", "methods_and_checks": ["A threshold is the least energy that an electron has to bring for the parts at rest, with no barrier or resonance calculated, and a negative one means that the step gives out energy. Single points in PySCF, in a triple-zeta basis with diffuse functions (quadruple zeta for CCSD(T)), on ωB97X-D3(BJ) structures, with a shared spin–orbit shift and, unless the value is vertical, zero-point energy. A member may never have been made. Each ion has the lowest form that any start reached. Other isomers weren't searched for, and may lie lower. The check that follows covers only the members that are marked as within it. On 16 measured thresholds of dissociative ionisation (of halomethanes, three hydrides and three carbonyls), ωB97M-V is off by a mean of 0.25 eV (2.1%), which passes the limit of 3% that was set beforehand, as do its trends."], "members": [{"member": "e⁻ + IrMeF → IrMe⁺ + F + 2 e⁻", "note": "IrMeF has 1 further Ir–H contact at a bonding distance (1.93 Å). The quartet of IrMeF lies too close to its doublet to be sure of its spin.", "ωB97M-V": 12.37, "PBE0-D3(BJ)": 12.24, "r²SCAN-D4": 12.52, "B2GP-PLYP-D3(BJ)": 12.34, "CCSD(T)": 12.39}, {"member": "e⁻ + IrMeF2 → IrMeF⁺ (rearranged) + F + 2 e⁻", "note": "IrMeF⁺ has 1 stretched or broken C–H bond (2.25 Å) and 1 new Ir–H contact at a bonding distance (1.80 Å). So this value isn't comparable with an intact ion's.", "ωB97M-V": 13.22, "PBE0-D3(BJ)": 13.11, "r²SCAN-D4": 13.12, "B2GP-PLYP-D3(BJ)": 12.82, "CCSD(T)": 12.93}, {"member": "e⁻ + IrMeF3 → IrMeF2⁺ + F + 2 e⁻", "note": "The doublet of IrMeF3 lies too close to its quartet to be sure of its spin.", "ωB97M-V": 12.58, "PBE0-D3(BJ)": 12.48, "r²SCAN-D4": 12.79, "B2GP-PLYP-D3(BJ)": 12.49, "CCSD(T)": 12.52}], "agreement": {"margin": 0.05, "all methods": {"on_each_member's_sign": {"agree": 3, "disagree": 0}, "on_each_pair's_order": {"agree": 3, "disagree": 0}}, "PBE0-D3(BJ) against ωB97M-V": {"on_each_member's_sign": {"agree": 3, "disagree": 0}, "on_each_pair's_order": {"agree": 3, "disagree": 0}, "mean_difference": -0.113, "mean_absolute_difference_as_percent_of_the_mean_size": 0.9, "mean_absolute_difference_in_changes_between_members_as_percent_of_their_mean_size": 3.5}, "r²SCAN-D4 against ωB97M-V": {"on_each_member's_sign": {"agree": 3, "disagree": 0}, "on_each_pair's_order": {"agree": 3, "disagree": 0}, "mean_difference": 0.0867, "mean_absolute_difference_as_percent_of_the_mean_size": 1.2, "mean_absolute_difference_in_changes_between_members_as_percent_of_their_mean_size": 36.5}, "B2GP-PLYP-D3(BJ) against ωB97M-V": {"on_each_member's_sign": {"agree": 3, "disagree": 0}, "on_each_pair's_order": {"agree": 3, "disagree": 0}, "mean_difference": -0.173, "mean_absolute_difference_as_percent_of_the_mean_size": 1.4, "mean_absolute_difference_in_changes_between_members_as_percent_of_their_mean_size": 43.5}, "CCSD(T) against ωB97M-V": {"on_each_member's_sign": {"agree": 3, "disagree": 0}, "on_each_pair's_order": {"agree": 3, "disagree": 0}, "mean_difference": -0.11, "mean_absolute_difference_as_percent_of_the_mean_size": 1.0, "mean_absolute_difference_in_changes_between_members_as_percent_of_their_mean_size": 36.5}}}, {"quantity": "the threshold at 0 K of dissociative attachment, with the electron on what remains, in eV", "methods_and_checks": ["A threshold is the least energy that an electron has to bring for the parts at rest, with no barrier or resonance calculated, and a negative one means that the step gives out energy. Single points in PySCF, in a triple-zeta basis with diffuse functions (quadruple zeta for CCSD(T)), on ωB97X-D3(BJ) structures, with a shared spin–orbit shift and, unless the value is vertical, zero-point energy. A member may never have been made. Each ion has the lowest form that any start reached. Other isomers weren't searched for, and may lie lower. Thresholds of attachment aren't checked against measurements."], "members": [{"member": "e⁻ + IrMeF → IrMe⁻ + F", "note": "IrMeF has 1 further Ir–H contact at a bonding distance (1.93 Å). The quartet of IrMeF lies too close to its doublet to be sure of its spin. In the reference determinant of B2GP-PLYP-D3(BJ), IrMe⁻ is a mixture of spins (⟨S²⟩ is 0.98, against 0.75 for a pure doublet), which makes B2GP-PLYP-D3(BJ) less sure.", "ωB97M-V": 3.1, "PBE0-D3(BJ)": 2.96, "r²SCAN-D4": 3.12, "B2GP-PLYP-D3(BJ)": 2.96, "CCSD(T)": 2.85}, {"member": "e⁻ + IrMeF2 → IrMeF⁻ (rearranged) + F", "note": "IrMeF⁻ has 1 stretched or broken C–H bond (2.21 Å). So this value isn't comparable with an intact ion's. The methods disagree on the spin of IrMeF⁻: the triplet is lower in ωB97M-V, by up to 0.08 eV. The relaxed IrMeF⁻ is taken as the singlet in every method. ωB97M-V is 0.46 eV from CCSD(T) for this value, so the main value is unsure.", "ωB97M-V": 2.45, "PBE0-D3(BJ)": 2.39, "r²SCAN-D4": 2.49, "B2GP-PLYP-D3(BJ)": 1.97, "CCSD(T)": 1.99}, {"member": "e⁻ + IrMeF3 → IrMeF2⁻ + F", "note": "The doublet of IrMeF3 lies too close to its quartet to be sure of its spin.", "ωB97M-V": 0.48, "PBE0-D3(BJ)": 0.67, "r²SCAN-D4": 1.15, "B2GP-PLYP-D3(BJ)": 0.41, "CCSD(T)": 0.39}], "agreement": {"margin": 0.05, "all methods": {"on_each_member's_sign": {"agree": 3, "disagree": 0}, "on_each_pair's_order": {"agree": 3, "disagree": 0}}, "PBE0-D3(BJ) against ωB97M-V": {"on_each_member's_sign": {"agree": 3, "disagree": 0}, "on_each_pair's_order": {"agree": 3, "disagree": 0}, "mean_difference": -0.00333, "mean_absolute_difference_as_percent_of_the_mean_size": 6.5, "mean_absolute_difference_in_changes_between_members_as_percent_of_their_mean_size": 12.6}, "r²SCAN-D4 against ωB97M-V": {"on_each_member's_sign": {"agree": 3, "disagree": 0}, "on_each_pair's_order": {"agree": 3, "disagree": 0}, "mean_difference": 0.243, "mean_absolute_difference_as_percent_of_the_mean_size": 12.1, "mean_absolute_difference_in_changes_between_members_as_percent_of_their_mean_size": 24.8}, "B2GP-PLYP-D3(BJ) against ωB97M-V": {"on_each_member's_sign": {"agree": 3, "disagree": 0}, "on_each_pair's_order": {"agree": 3, "disagree": 0}, "mean_difference": -0.23, "mean_absolute_difference_as_percent_of_the_mean_size": 11.4, "mean_absolute_difference_in_changes_between_members_as_percent_of_their_mean_size": 15.6}, "CCSD(T) against ωB97M-V": {"on_each_member's_sign": {"agree": 3, "disagree": 0}, "on_each_pair's_order": {"agree": 3, "disagree": 0}, "mean_difference": -0.267, "mean_absolute_difference_as_percent_of_the_mean_size": 13.3, "mean_absolute_difference_in_changes_between_members_as_percent_of_their_mean_size": 14.1}}}]}